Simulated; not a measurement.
{"formula": "Ca2Co2Ni15", "space_group": "R-3m", "property": "magnetic ground state among collinear orders", "method": {"name": "r²SCAN", "program": "dft", "known_error": "On metals of V to Ni other than oxides and halides in our tests, it told rightly whether a magnet has a net moment or is an antiferromagnet in 82 of 96, made strong magnets' net moments 14% too large on average, and gave moments to 13 of 22 that have no magnetic order. Its competing phases and elements may have used any of our builds. Put on one zero, their energies agreed within 0.13 meV per atom in nine of ten, but about one magnetic run in fifty ended in another state."}, "notes": ["The moments are spins alone, and a site's is that within a sphere whose radius is about 0.4 of its atom's shortest bond.", "A label such as Ni1 counts that element's sites, in the structure's order.", "Moments that are too large can reverse the polarisation's sign, as they do in iron.", "r²SCAN puts the magnetic metals Cr, Fe and Co too low in energy beside many of their compounds, so one that has been made can seem unstable, most of all where that element is among its competing phases.", "In our tests r²SCAN made most magnetic metals' net moments too large, a few by over half. A weak moment can be several times too large, and even a large one may not be real."], "caution": "Some of these results are doubtful; see the notes after them.", "values": {"magnetic_order": "ferromagnetic", "kind_of_order_is_decided_in_this_method": true, "net_moment_μB_per_formula_unit": 12.81, "magnetisation_T": 0.63, "site_moments_μB": {"Ca": -0.07, "Co": 2.06, "Ni1": 0.68, "Ni2": 0.71, "Ni3": 0.67}, "spin_polarisation_at_fermi_level_percent": -70, "list_of_orders": [{"order": "parallel spins", "energy_meV_per_magnetic_atom": 0}, {"order": "spins opposed in none of the Co–Co pairs at 2.22 Å, none of the Co–Ni1 pairs at 2.54 Å, 2/3 of the Ni2–Ni2 pairs at 3.42 Å and 1/3 at 4.04 Å (0.7 μB on only 8/9 of the Ni)", "energy_meV_per_magnetic_atom": 26}, {"order": "spins opposed in none of the Co–Co pairs at 2.22 Å, none of the Co–Ni1 pairs at 2.54 Å, 1/3 of the Ni2–Ni2 pairs at 3.42 Å and 2/3 at 4.04 Å (0.4 to 0.7 μB on only 7/9 of the Ni)", "energy_meV_per_magnetic_atom": 43}, {"order": "spins opposed in all of the Co–Co pairs at 2.22 Å, half of the Co–Ni1 pairs at 2.54 Å, none of the Ni2–Ni2 pairs at 3.42 Å and none at 4.04 Å", "energy_meV_per_magnetic_atom": 47}]}, "structure": {"cell": {"a": 8.243, "c": 11.998}, "sites": [["Ca", "6c", 0, 0, 0.344], ["Co", "6c", 0, 0, 0.0924], ["Ni", "9d", 0.5, 0, 0.5], ["Ni", "18f", 0.2923, 0, 0], ["Ni", "18h", 0.164, 0.836, 0.1777]], "relaxed_in": "r²SCAN", "starting_structure": "a calculated one from the Alexandria database"}, "ground_state": {"method": "r²SCAN", "program": "dft", "energy_above_hull_meV_per_atom": 22}, "notes_on_the_results": {"notes": ["By their coarse meshes of k-points, the list's energies can be several meV off.", "The polarisation is averaged over about 0.1 eV, and is negative since it favours the minority spin.", "This is the lowest state found from 13 collinear starts. The list's distances and energies, per Co or Ni atom, are from rougher runs with fewer k-points, on the structure relaxed from parallel spins. With the two compared states relaxed and with the full k-points, the best other state lies 25 meV per Co or Ni atom higher. The list leaves out further states, from +56 up."]}}